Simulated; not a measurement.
{"formula": "Cu3B6O12·H2O", "space_group": "Fdd2", "property": "orbital make-up of the electronic states", "method": {"name": "r²SCAN+U (U = 3 eV on Cu), with Löwdin's projections of the states", "program": "our DFT code", "known_error": "In our tests on eleven compounds of Cr to Ni, VASP's U, which acts on other orbitals than our DFT code's, gave the d states 1 to 9 points more of the valence edge, in one made the lowest empty state another band's, and moved the d states' centre up by up to 0.4 eV and the anion's p down by up to 0.6 in the five where those were compared, while another choice of orbitals often changes a share by 10 to 60% of itself."}, "notes": ["Our DFT code projects the states on free atoms' orbitals, made orthogonal by Löwdin's method, and our own script averages over energy, so counts and shares are approximate.", "A shell's centre is the mean energy of the middle 80% of its filled states, over all its element's atoms, and its marks are the means around their 10% and 90% points. Its count includes its share of the bonds, so a formally empty shell has one too.", "What a shell has below the lowest energy that is counted, as in the 2s bands of N, O and F, is left out, so its count can be short.", "Energies are from the valence-band top, and states are counted down to −12 eV. A shell may have gaps between its marks, so its centre is a mean and needn't be a level. Weight in a distant band can pull a mark far out, and the centre too.", "The U lowers the filled states of the shell that it acts on and raises the empty ones, so these figures depend on its size.", "The shares of the highest filled and the lowest empty state are means over any states that are degenerate with them. Those within 0.3 eV can differ, since a flatter band nearby can outweigh that state.", "The rest of the states lies in shells that aren't named, such as most elements' outer s, or in no orbital, as between the atoms. Most metals' empty p shells aren't projected on, so their neighbours' counts and shares take in part of that weight.", "The remaining notes are on the crystal's structure and ground state.", "In our tests on ten oxides and oxychlorides of divalent Cu, the gap in r²SCAN with a U missed measured ones by 0.4 eV on average, and was from 1.0 too narrow to 0.4 too wide.", "r²SCAN+U can choose the wrong magnetic order, or give one to a crystal that really has none."], "caution": "The crystal's structure or ground state is in some doubt; see the notes after the results.", "structure": {"cell": {"a": 16.151, "b": 16.573, "c": 5.649}, "sites": [["Cu", "8a", 0, 0, 0], ["Cu", "16b", 0.0903, 0.1717, 0.611], ["H", "16b", 0.0241, 0.0419, 0.4727], ["B", "16b", 0.0173, 0.3322, 0.6805], ["B", "16b", 0.0833, 0.2706, 0.0402], ["B", "16b", 0.122, 0.3776, 0.3601], ["O", "8a", 0, 0, 0.3778], ["O", "16b", 0.0026, 0.2488, 0.6066], ["O", "16b", 0.0416, 0.3855, 0.4806], ["O", "16b", 0.0606, 0.1376, 0.2838], ["O", "16b", 0.0824, 0.3332, 0.8589], ["O", "16b", 0.1156, 0.0488, 0.99], ["O", "16b", 0.1216, 0.1963, 0.9416]], "relaxed_in": "r²SCAN+U (U = 3 eV on Cu)", "starting_structure": "a calculated one from the Materials Project"}, "values": {"filled_shells": {"Cu 3d": {"electrons_per_atom": 9.2, "centre_eV": -3.33, "lower_mark_eV": -5.5, "upper_mark_eV": -1.5}, "H 1s": {"electrons_per_atom": 0.4, "centre_eV": -7.77, "lower_mark_eV": -8.6, "upper_mark_eV": -4.0}, "B 2p": {"electrons_per_atom": 1.1, "centre_eV": -5.85, "lower_mark_eV": -8.1, "upper_mark_eV": -2.7}, "O 2p": {"electrons_per_atom": 5.0, "centre_eV": -3.68, "lower_mark_eV": -7.9, "upper_mark_eV": -0.7}}, "shares_within_0.3_eV_of_the_valence_band_top_percent": {"O 2p": 85, "Cu 3d": 11, "B 2p": 1, "the rest": 3}, "shares_within_0.3_eV_of_the_conduction_band_bottom_percent": {"Cu 3d": 69, "O 2p": 25, "B 2p": 1, "the rest": 5}, "shares_of_the_highest_filled_state_percent": {"O 2p": 81, "Cu 3d": 15, "the rest": 3}, "shares_of_the_lowest_empty_state_percent": {"Cu 3d": 70, "O 2p": 24, "B 2p": 1, "the rest": 4}, "other_spins_edge_below_the_valence_band_top_eV": 0.07, "other_spins_edge_above_the_conduction_band_bottom_eV": 0.0, "top_and_bottom_have_opposite_spins": false}, "ground_state": {"method": "r²SCAN+U", "program": "our DFT code", "energy_above_hull_meV_per_atom": 21, "magnetic_order": "ferrimagnetic", "kind_of_order_is_decided_in_this_method": false}, "notes_on_the_results": {"notes": ["The remaining notes are on the crystal's structure and ground state.", "The magnetic order is undecided, since the lowest states are too close to rank with confidence.", "The gap depends on the order: in r²SCAN+U and on the same k-points, another state, with opposed spins and no net moment, has a gap that is 0.09 eV wider.", "The electrons with a U may settle in several states, and this is the lowest that a search found in this cell."]}, "run_times": {"this_property": ["Our DFT code, r²SCAN+U single point with density of states (48 atoms, 5×5×5 k-mesh, 11×11×11 k-mesh for the density of states, spin-polarised): 15 min on 16 vCPUs (AMD EPYC)."]}}